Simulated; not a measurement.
{"formula": "Sr4AuGa", "space_group": "C2/c", "property": "electric field gradients and quadrupole couplings", "method": {"name": "r²SCAN", "program": "dft", "known_error": "In our tests on 74 crystals, 83 quadrupole couplings of various elements lay typically 10% from the measured ones, and within 25% four times in five, though small ones can be far off."}, "notes": ["The gradients are for atoms at rest. Vzz is the tensor's principal value of largest size. A coupling is the size of eQVzz/h, for the isotope's tabulated quadrupole moment Q (Stone, IAEA, INDC(NDS)-0833, 2021). A site's number counts its element's sites in the structure's order. The gradients are calculated with harder PAW data than usual, which can change the gradients at elements other than Au by about a tenth.", "Spin–orbit coupling is left out, which can move the gradients at and beside Au. In our tests it moved some heavy elements' by next to nothing, and Bi's in Bi₂Se₃ by over half."], "caution": "Some of these results are doubtful; see the notes after them.", "values": {"sites": {"Sr1": {"Vzz_1e21_V_per_m2": 3.24, "asymmetry": 0.66, "isotope": "87Sr", "quadrupole_coupling_size_MHz": 23.9, "highest_NQR_line_MHz": 3.84}, "Sr2": {"Vzz_1e21_V_per_m2": 5.67, "asymmetry": 0.93, "isotope": "87Sr", "quadrupole_coupling_size_MHz": 41.8, "highest_NQR_line_MHz": 6.45}, "Ga": {"Vzz_1e21_V_per_m2": 5.0, "asymmetry": 0.53, "isotope": "69Ga", "quadrupole_coupling_size_MHz": 20.7, "highest_NQR_line_MHz": 10.8}}}, "structure": {"cell": {"a": 10.19, "b": 14.881, "c": 7.411, "beta": 125.62}, "sites": [["Sr", "8f", 0.1266, 0.1817, 0.0922], ["Sr", "8f", 0.199, 0.4447, 0.2613], ["Au", "4e", 0, 0.0041, 0.25], ["Ga", "4e", 0, 0.6344, 0.25]], "relaxed_in": "r²SCAN", "starting_structure": "a calculated one from the Alexandria database"}, "ground_state": {"method": "r²SCAN", "program": "dft", "energy_above_hull_meV_per_atom": 55, "magnetic_order": "none"}, "notes_on_the_results": {"notes": ["By Löwdin's projections, Au's d orbitals hold 9.70 electrons, and dxy + dx²−y² − (dxz + dyz)/2 − dz² is +0.01, with z along the axis of Vzz. These counts move charge from anions to cations, so they compare only between sites with like neighbours, and to about 0.03 electron. A positive imbalance makes Vzz more positive, but uneven p orbitals, which aren't counted, often outweigh it.", "At Sr1, Sr2 and Ga, a coarser mesh of k-points may change the gradient by up to a quarter, or by 0.04 × 10²¹ V/m² where it is small.", "Where the asymmetry is near 1, Vzz's sign and axis say little."]}, "run_times": {"this_property": ["r²SCAN single point with electric field gradients, 2 runs (12 atoms, 800 eV cutoff): 59 s (224 k-points) and 97 s (441 k-points) on 16 vCPUs (AMD EPYC).", "r²SCAN single point (12 atoms, 224 k-points): 33 s on 16 vCPUs (AMD EPYC).", "Together these used 50 vCPU-minutes."]}}